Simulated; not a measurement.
{"formula": "Cs2NpI4Cl2", "space_group": "C2/m", "property": "relaxed structure and formation energy", "method": {"name": "r²SCAN+rVV10", "program": "dft", "known_error": "On compounds of Pa to Cm in our tests, with or without rVV10, it missed over 50 measured formation enthalpies by 0.07 to 0.08 eV per atom and 147 volumes by 2.2% on average."}, "notes": ["A learned potential took the relaxation's first steps, and DFT finished it. No distortion of lower symmetry was looked for, except any that an order of spins or orbitals brings, so the crystal may be unstable against one.", "The values with spin–orbit coupling rest on a further run, with no atom moved and the spins started along c. All the others leave it out. With Pa to Cm we haven't tested the coupling's effect on the formation energy against measurement, and it can differ much between functionals and between programs.", "The hull is built from a list of measured and predicted phases of these elements, in the same method. Most of those were relaxed by a learned potential and then loosely by DFT, which in a few left the potential's cell as it was.", "In our tests the cohesive energies of Th to Cm missed by up to 1 eV per atom.", "The formation energy is relative to bcc Cs, α-Np, solid I₂ and Cl₂ molecules.", "Our list of phases has no other structure of this formula, so none was compared.", "A partly filled 5f shell has several states in r²SCAN, and a calculation can end in one that is up to 0.1 eV per atom above the lowest, with another gap and another ranking of the magnetic orders.", "The moments on neptunium are the spins alone, without the orbital moment, which opposes the spin and is usually as large or larger. The real moments on neptunium, and their order, may be quite different, or they may vanish.", "Neptunium has no stable isotope, so this crystal is radioactive.", "Its gap is called direct or indirect in the zone of the magnetic cell, which is twice as large as the crystal's primitive cell and folds its bands. r²SCAN puts the filled 5f levels of neptunium too high and the empty ones too low, so the real gap may be much wider than r²SCAN's, as it was by 1.5 to 2 eV in our tests of three dioxides.", "r²SCAN+rVV10 can choose the wrong magnetic order, or give one to a crystal that really has none."], "values": {"formation_energy_eV_per_atom": -1.787, "energy_above_hull_meV_per_atom": 17, "cohesive_energy_eV_per_atom": 3.44, "band_gap_eV": 1.42, "gap_is_direct": false, "least_direct_gap_eV": 1.47, "density_g_per_cm3": 4.86, "volume_Å3_per_atom": 41.07, "magnetic_order": "antiferromagnetic", "kind_of_order_is_decided_in_this_method": true, "net_moment_μB_per_formula_unit": 0.0, "formation_energy_with_spin_orbit_eV_per_atom": -1.777, "band_gap_with_spin_orbit_eV": 1.33, "dimensions_of_bonding": 3, "is_polar": false, "nearest_neighbours_Å": {"Np–Cl": 2.57, "Np–I": 3.01, "Cs–Cl": 3.53}, "neighbours": {"Cs": "3 Cl (1 at 3.53 and 2 at 4.17 Å) and 8 I (4 at 3.94, 2 at 4.01 and 2 at 4.03 Å) [1 more Cl at 4.96 Å]", "Np": "2 Cl at 2.57 Å (180° apart) and 4 I at 3.01 Å [NpCl₂I₄ octahedron]", "I": "1 Np at 3.01 Å and 4 Cs (2 at 3.94, 1 at 4.01 and 1 at 4.03 Å)", "Cl": "1 Np at 2.57 Å and 3 Cs (1 at 3.53 and 2 at 4.17 Å)"}, "lowest_mixture_of_other_formulas": [{"formula": "Cs2NpI6", "space_group": "Fm-3m", "share_of_atoms": 0.667, "formation_energy_eV_per_atom": -1.507, "structure_is_by_analogy": true}, {"formula": "Cs2NpCl6", "space_group": "P-3m1", "share_of_atoms": 0.333, "formation_energy_eV_per_atom": -2.399, "structure_is_by_analogy": true}], "energy_above_that_mixture_meV_per_atom": 17}, "structure": {"cell": {"a": 13.408, "b": 8.331, "c": 6.682, "beta": 97.92}, "sites": [["Cs", "4i", 0.3416, 0, 0.7043], ["Np", "2a", 0, 0, 0], ["I", "8j", 0.1033, 0.2559, 0.7866], ["Cl", "4i", 0.1492, 0, 0.2865]], "relaxed_in": "r²SCAN+rVV10", "before_relaxation": {"source": "a calculated one from the Alexandria database", "space_group": "C2/m", "cell": {"a": 13.869, "b": 8.565, "c": 6.997, "beta": 98.85}, "sites": [["Cs", "4i", 0.3367, 0, 0.7083], ["Np", "2a", 0, 0, 0], ["I", "8j", 0.0983, 0.2524, 0.7956], ["Cl", "4i", 0.1466, 0, 0.2762]]}}, "run_times": {"relaxation_and_ground_state": ["The learned potential PET-OMat, first guess at the structure, which DFT may not use (9 atoms): 10 s on 4 vCPUs (AMD EPYC).", "r²SCAN+rVV10 single point, 6 runs (9 atoms): from 53 s (30 k-points, light settings) to 3.7 min (30 k-points, spin-polarised) on 4 vCPUs (Intel Xeon), summing to 12 min.", "r²SCAN+rVV10 single point, 5 runs (18 atoms, spin-polarised, light settings): from 46 s (16 k-points) to 96 s (18 k-points) on 16 vCPUs (Intel Xeon), summing to 5.7 min.", "r²SCAN+rVV10 relaxation, 5 runs (spin-polarised): from 3.3 min (9 atoms, 120 k-points, 5 steps) to 18 min (18 atoms, 72 k-points, 6 steps) on 16 vCPUs (Intel Xeon), summing to 42 min.", "r²SCAN+rVV10 single point with band energies, 3 runs (18 atoms, spin-polarised): from 1.8 min (12 k-points, bands at 14 k-points) to 4.9 min (72 k-points, bands at 45 k-points) on 16 vCPUs, summing to 9.4 min.", "r²SCAN+rVV10+SOC single point with band energies (18 atoms, 12 k-points, bands at 14 k-points): 43 min on 16 vCPUs (Intel Xeon).", "Together these used 27 vCPU-hours."]}}